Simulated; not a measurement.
{"formula": "Ba3Ga2Ge4O14", "space_group": "P321", "property": "large polarons", "method": {"name": "r²SCAN, by Fröhlich's model and Feynman's solution of it, from the band masses, the Born charges and the vibrations at Γ", "program": "dft", "known_error": "In our tests on six simple semiconductors and halides, the electrons' coupling lay within 20% of the value that follows from measurements in five (listed by Devreese, arXiv:cond-mat/0004497) and was half of it in CuCl (whose measured phonon we took from memory), and holes, edges of d or f bands and compounds of Pb, Bi or Po weren't tested."}, "notes": ["Masses are in electron masses, at the polar phonons' energy from each band edge, and α is the Fröhlich coupling. The model leaves out short-range forces, which can trap a carrier whatever its α.", "Here k is in the reciprocal vectors of the cell that is given.", "The remaining notes are on the crystal's structure and ground state.", "The gap in r²SCAN is typically 20 to 30% too narrow, by our tests."], "caution": "Some of these results are doubtful; see the notes after them.", "structure": {"cell": {"a": 8.617, "c": 5.009}, "sites": [["Ba", "3e", 0.4278, 0, 0], ["Ga", "2d", "1/3", "2/3", 0.5015], ["Ge", "1a", 0, 0, 0], ["Ge", "3f", 0.7559, 0, 0.5], ["O", "2d", "1/3", "2/3", 0.8537], ["O", "6g", 0.0975, 0.2042, 0.7706], ["O", "6g", 0.1649, 0.7177, 0.3532]], "relaxed_in": "r²SCAN", "starting_structure": "a calculated one from the Open Quantum Materials Database"}, "values": {"electron_frohlich_coupling": 1.96, "electron_polaron_binding_meV": 112, "electron_polaron_mass_m_e": 0.55, "hole_frohlich_coupling": 7.33, "hole_polaron_binding_meV": null, "hole_polaron_mass_m_e": null, "mean_longitudinal_polar_phonon_meV": 55}, "ground_state": {"method": "r²SCAN", "program": "dft", "energy_above_hull_meV_per_atom": 14, "magnetic_order": "none"}, "notes_on_the_results": {"notes": ["ε∞ is 3.41 and ε₀ is 10.2, and 1/ε∞ − 1/ε₀, as a mean over directions, is 0.195. The longitudinal polar modes that screen most lie between 21 and 101 meV. One mean stands for them only roughly.", "Electrons, at Γ: the conductivity mass is 0.38, and α uses ⟨√m⟩² = 0.38. Summed over the polar modes, α is 1.96, and with a mean phonon of 55 meV the length √(ħ/2mω) is 13.5 Å. The polaron is bound by 112 meV, and its mass is 0.55.", "Holes, at a point near k = (0, 0, 0.37): the conductivity mass is 4.9, and α uses ⟨√m⟩² = 5.2. Summed over the polar modes, α is 7.33, and with a mean phonon of 55 meV the length √(ħ/2mω) is 3.6 Å. The polaron is bound by 475 meV, and its mass is 110. The polaron's binding and mass count as no value, since so strongly coupled a carrier may well trap itself and hop, which a large polaron's model doesn't describe."]}, "run_times": {"this_property": ["r²SCAN DFPT Γ-point phonons, permittivity and Born charges with their ground state (23 atoms, 36 k-points, further k-points of its own for the field's response): 90 s on 16 vCPUs (Intel Xeon).", "r²SCAN single point with band energies, 2 runs (23 atoms, 36 k-points): 18 s (bands at 56 k-points) and 28 s (bands at 70 k-points) on 16 vCPUs (Intel Xeon).", "Together these used 36 vCPU-minutes."]}}